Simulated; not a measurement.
{"formula": "LaAu7Zn5", "space_group": "Imm2", "property": "Bader charges", "method": {"name": "r²SCAN, with Bader's analysis of the density", "program": "our DFT code", "known_error": "In our tests on over 100 crystals, our DFT code's and VASP's mean charges of an element differed by 0.01 e in the median, and by about 0.3 e at most, in perchlorates, where our DFT code's match a calculation with all the electrons."}, "notes": ["Sites are numbered by element in the order of the structure's list, and are given only where an element's atoms differ by 0.05 e or more.", "A Bader charge is not an oxidation state: in a salt it's usually smaller, and in an alloy it also counts how the atoms share the space.", "Our own script averages the atoms' charges, and gives any maximum of the density on a bond between two like atoms of a non-metal or metalloid to those atoms.", "Electrons between the atoms, as in an electride, count as an atom's unless the density has a maximum there.", "The values leave out spin–orbit coupling."], "structure": {"cell": {"a": 5.25, "b": 9.462, "c": 9.146}, "sites": [["La", "2a", 0, 0, 0], ["Au", "2a", 0, 0, 0.3362], ["Au", "2a", 0, 0, 0.6553], ["Au", "2b", 0, 0.5, 0.2797], ["Au", "4d", 0, 0.3023, 0.521], ["Au", "4d", 0, 0.3436, 0.0028], ["Zn", "2b", 0, 0.5, 0.7442], ["Zn", "8e", 0.247, 0.2496, 0.2634]], "relaxed_in": "r²SCAN", "starting_structure": "a calculated one from the Alexandria database"}, "values": {"mean_charges_e": {"La": 1.71, "Au": -0.56, "Zn": 0.44}, "charges_of_unlike_sites_e": {"Au1": -0.66, "Au2": -0.39, "Au3": -0.52, "Au4": -0.66, "Au5": -0.51}, "mean_basin_volumes_Å3": {"La": 20.0, "Au": 20.9, "Zn": 12.2}}, "ground_state": {"method": "r²SCAN", "program": "our DFT code", "energy_above_hull_meV_per_atom": 20, "magnetic_order": "none"}, "run_times": {"this_property": ["Our DFT code, r²SCAN single point with Bader charges (13 atoms, 384 k-points): 32 s on 16 vCPUs (AMD EPYC)."]}}